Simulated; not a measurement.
{"material": "amorphous SiO₂/largely crystalline HfO₂ with an oxide layer of 75% Mg and 25% V", "family": "dipole layers between amorphous silica and largely crystalline hafnia", "design": {"dopant": "V", "codopant": "Mg", "share": 75}, "added_cations_1e14_per_cm2": {"Mg": 5.44, "V": 1.81}, "method": "Learned potentials made this structure. NEP89 quenched the two films, and PET-MAD relaxed them, and then, with every mass set to 25 u, melted the middle of the stack at 5000 K, held it at 3200 K for 4.5 ps, cooled it to 1400 K in 9 ps and then to 100 K, and relaxed it. r²SCAN at 500 eV (PAW, Γ point, dipole correction) then relaxed it for up to 12 steps, towards 0.12 eV/Å. Atoms tagged 0 stayed where the potentials put them, and those tagged 2 moved as one body. The undoped stacks' and crystalline oxides' values were calculated beforehand in the DFT code, with the same PAW files. A threshold shift is the vacuum step of a blank, which is the same stack with a layer of HfO₂, less this stack's.", "check_against_measurements": "This method missed its check: for six elements, differences between mean shifts were 0.32 V off, where 0.25 was allowed and predicting no change gives 0.44. That supports a large change's direction, and not its size. The other quantities are unchecked. No measured shift was compared for V.", "limits": "There is no silicon channel, gate metal or fixed charge, and the layer was put at the interface by hand. The potentials have no explicit long-range electrostatics. PET-MAD's energies favour large dipoles more than r²SCAN's do, so it probably exaggerates differences between layers. The slab's free faces can set its gap. The melt's height is fixed by an assumed volume for each oxide, which the added thickness mostly repeats.", "note": "This is one small glass. Its step scatters from glass to glass by 0.6 to 1.2 V, depending on the layer, so only the mean of many is a prediction. A state's shares are as the DFT code divides it among the atoms, and another division would give other shares.", "zero_of_the_shifts": "The blank only adds HfO₂ to HfO₂, which should shift nothing, yet its vacuum step lies 0.26 ± 0.05 V from that of the stack with no layer, for an unknown cause. So the zero of these shifts is unsure by about that much, and those from the blank were mostly more negative than the measured ones.", "threshold_shift_of_all_cells_V": {"mean": -0.298, "standard_error": 0.081, "cells": 127, "mean_from_the_stack_with_no_layer": -0.029}, "r2SCAN": {"vacuum_step_hafnia_less_silica_eV": -1.727, "slab_gap_eV": 2.731, "highest_filled_state_shares": {"O": 0.94, "Si": 0.0, "Hf": 0.05, "V": 0.0, "Mg": 0.01}, "lowest_empty_state_shares": {"O": 0.28, "Si": 0.0, "Hf": 0.02, "V": 0.7, "Mg": 0.0}, "threshold_shift_V": -0.272, "largest_force_left_eV_per_angstrom": 0.107, "dopants": {"Mg": {"effective_coordination_number": 5.01, "oxygen_bond_angstrom": 2.07, "share_of_its_oxygens_on_Si": 0.17, "share_of_its_oxygens_on_Hf": 0.79}, "V": {"effective_coordination_number": 3.48, "oxygen_bond_angstrom": 1.69, "share_of_its_oxygens_on_Si": 0.0, "share_of_its_oxygens_on_Hf": 0.43}}, "Si_O_Si_bridges": 46, "oxygens_on_one_Si": 4, "O_O_bonds": 0}, "HSE06_on_that_structure": {"vacuum_step_hafnia_less_silica_eV": -1.82, "slab_gap_eV": 3.958}, "structure_from_the_learned_potentials": {"cell_angstrom": [10.5, 10.5, 28.0], "elements": "O O O O Si O O Si O O O Si O O Si O O Si O O O O O O O O O O Si O Si O Si O O Si O Si O O O O Si O Si O O Si O O Si Si Si O O Si O O O O O Si Si O Si Si O Si Si Si O O O O O O O O O O O Hf Hf O Hf Hf O O O O O O O O O O O O O Hf O Hf O Hf O O O Hf O O O O Hf O O O O O Hf O Hf O Hf Hf Hf Hf Hf Hf Hf Hf O O O Hf Hf O O Hf O O O Hf O Hf V O O O O V Mg O Mg O O Mg Mg O Mg O O O Mg", "tags": "1011110101001111001100110100100110001000100101010101011100000001010010011121111122212121112221212222221212111222111122121121111121221222222211121111111111111111111", "positions_angstrom": [[1.093, 2.167, 9.442], [8.316, 8.392, 5.271], [4.127, 6.256, 11.976], [1.176, 1.182, 11.796], [1.324, 2.597, 10.988], [8.218, 4.943, 11.897], [6.318, 6.711, 5.093], [4.115, 3.493, 10.117], [1.421, 1.264, 5.346], [6.027, 0.949, 10.358], [6.534, 1.057, 5.771], [5.37, 5.598, 5.784], [3.663, 10.473, 9.932], [4.219, 4.864, 9.303], [8.534, 9.128, 11.401], [2.749, 3.338, 10.98], [9.181, 1.003, 5.413], [1.27, 0.757, 8.643], [7.623, 10.115, 12.204], [0.291, 3.662, 11.645], [0.269, 9.429, 5.547], [5.67, 9.144, 5.579], [8.344, 7.585, 11.942], [3.892, 7.257, 9.363], [2.613, 5.385, 7.387], [6.353, 6.528, 10.57], [7.86, 4.992, 7.949], [8.038, 2.604, 7.129], [4.809, 7.098, 10.768], [3.978, 0.631, 5.547], [2.709, 4.539, 6.003], [9.012, 6.236, 9.812], [3.813, 9.845, 11.42], [3.137, 3.019, 6.3], [5.168, 0.045, 7.845], [8.206, 8.943, 8.171], [1.048, 10.046, 9.666], [0.126, 0.5, 5.93], [1.202, 4.577, 5.411], [2.591, 0.856, 7.717], [5.208, 3.179, 11.304], [9.595, 8.329, 7.593], [6.825, 8.054, 5.854], [4.861, 8.625, 11.348], [2.78, 1.459, 6.216], [4.345, 2.345, 8.985], [8.992, 4.563, 5.609], [7.917, 6.339, 11.029], [10.44, 6.802, 5.619], [8.549, 2.515, 12.416], [10.389, 5.257, 6.092], [1.008, 10.127, 11.302], [3.793, 6.082, 8.228], [10.124, 9.456, 11.733], [9.127, 3.652, 9.789], [5.555, 1.636, 11.792], [3.939, 5.173, 5.116], [8.042, 10.459, 7.606], [7.034, 8.044, 7.483], [0.086, 0.824, 7.542], [4.993, 6.322, 7.185], [9.786, 8.22, 5.977], [7.77, 4.099, 6.599], [8.231, 9.032, 9.778], [9.235, 4.966, 8.818], [4.843, 0.82, 9.212], [6.305, 4.276, 5.941], [5.329, 0.082, 6.222], [9.17, 3.612, 11.439], [7.97, 1.132, 6.494], [10.423, 5.112, 7.726], [2.331, 9.363, 11.881], [2.195, 1.541, 17.768], [7.271, 5.507, 17.02], [5.727, 7.052, 22.853], [9.784, 7.053, 19.235], [4.891, 1.72, 17.27], [9.791, 3.57, 19.271], [4.682, 0.039, 19.311], [4.513, 7.138, 19.214], [8.489, 1.801, 21.091], [1.769, 8.798, 22.48], [4.356, 0.049, 21.38], [1.025, 8.584, 14.977], [9.603, 3.551, 21.38], [5.903, 5.324, 18.687], [5.768, 5.295, 20.897], [6.999, 2.821, 15.649], [7.184, 0.048, 18.421], [4.192, 0.087, 15.343], [8.169, 7.047, 22.906], [2.917, 0.048, 22.904], [3.24, 5.299, 21.092], [7.103, 8.284, 16.627], [0.476, 7.05, 22.852], [4.588, 3.452, 19.248], [5.727, 3.548, 22.855], [0.519, 8.797, 20.895], [2.917, 3.548, 22.907], [1.769, 5.298, 22.48], [8.168, 0.048, 22.904], [7.021, 8.797, 22.481], [5.902, 7.728, 14.081], [1.769, 1.796, 22.48], [2.254, 9.089, 17.866], [0.517, 5.299, 20.893], [1.631, 6.748, 18.265], [0.572, 8.702, 18.742], [6.998, 7.062, 19.079], [3.24, 1.8, 21.091], [8.491, 8.798, 21.091], [8.489, 5.299, 21.09], [5.623, 9.155, 15.45], [3.833, 3.201, 15.492], [8.969, 4.279, 14.785], [9.17, 7.053, 14.948], [8.168, 3.55, 22.907], [5.767, 1.79, 20.898], [3.386, 7.269, 17.46], [0.517, 1.79, 20.896], [6.022, 1.655, 18.888], [10.265, 0.046, 19.179], [7.02, 1.797, 22.482], [6.049, 8.813, 18.796], [8.24, 3.616, 16.898], [0.422, 5.266, 18.824], [0.409, 1.908, 18.595], [4.576, 6.26, 13.912], [4.354, 3.55, 21.384], [5.227, 1.801, 15.179], [2.917, 7.048, 22.905], [5.768, 8.796, 20.897], [9.773, 8.739, 17.123], [9.606, 0.049, 21.378], [7.02, 5.298, 22.482], [3.24, 8.798, 21.09], [0.477, 3.55, 22.849], [4.355, 7.05, 21.381], [5.727, 0.05, 22.853], [0.476, 0.049, 22.852], [1.042, 5.357, 14.69], [3.449, 3.299, 17.455], [4.279, 5.291, 17.457], [9.606, 7.049, 21.378], [9.992, 8.703, 15.335], [3.706, 7.139, 15.485], [4.372, 0.601, 12.313], [9.337, 10.187, 14.851], [4.72, 8.894, 17.283], [10.06, 5.493, 15.252], [3.484, 0.072, 17.457], [9.421, 1.907, 17.185], [7.324, 3.735, 13.58], [6.219, 1.969, 13.255], [7.045, 3.425, 18.525], [8.328, 0.106, 16.734], [7.159, 6.541, 15.237], [6.827, 0.236, 15.303], [8.033, 0.818, 13.577], [6.11, 5.142, 14.222], [9.888, 5.239, 17.018], [1.669, 3.879, 18.238], [8.389, 7.117, 17.719]]}, "structure_after_r2SCAN": {"cell_angstrom": [10.5, 10.5, 28.0], "elements": "O O O O Si O O Si O O O Si O O Si O O Si O O O O O O O O O O Si O Si O Si O O Si O Si O O O O Si O Si O O Si O O Si Si Si O O Si O O O O O Si Si O Si Si O Si Si Si O O O O O O O O O O O Hf Hf O Hf Hf O O O O O O O O O O O O O Hf O Hf O Hf O O O Hf O O O O Hf O O O O O Hf O Hf O Hf Hf Hf Hf Hf Hf Hf Hf O O O Hf Hf O O Hf O O O Hf O Hf V O O O O V Mg O Mg O O Mg Mg O Mg O O O Mg", "tags": "1011110101001111001100110100100110001000100101010101011100000001010010011121111122212121112221212222221212111222111122121121111121221222222211121111111111111111111", "positions_angstrom": [[1.127, 2.176, 9.424], [8.316, 8.392, 5.271], [4.195, 6.239, 11.978], [1.16, 1.219, 11.783], [1.397, 2.612, 10.957], [8.308, 4.93, 11.828], [6.318, 6.711, 5.093], [4.181, 3.49, 10.06], [1.421, 1.264, 5.346], [6.115, 0.959, 10.267], [6.534, 1.057, 5.771], [5.37, 5.598, 5.784], [3.699, 10.53, 9.938], [4.234, 4.869, 9.279], [8.572, 9.102, 11.394], [2.859, 3.263, 10.968], [9.181, 1.003, 5.413], [1.27, 0.757, 8.643], [7.67, 10.081, 12.23], [0.427, 3.779, 11.536], [0.269, 9.429, 5.547], [5.67, 9.144, 5.579], [8.374, 7.562, 11.939], [3.9, 7.252, 9.373], [2.613, 5.385, 7.387], [6.383, 6.54, 10.545], [7.86, 4.992, 7.949], [8.038, 2.604, 7.129], [4.833, 7.106, 10.77], [3.978, 0.631, 5.547], [2.709, 4.539, 6.003], [9.034, 6.247, 9.791], [3.88, 9.895, 11.416], [3.137, 3.019, 6.3], [5.168, 0.045, 7.845], [8.206, 8.943, 8.171], [1.069, 10.053, 9.674], [0.126, 0.5, 5.93], [1.202, 4.577, 5.411], [2.591, 0.856, 7.717], [5.322, 3.209, 11.19], [9.595, 8.329, 7.593], [6.825, 8.054, 5.854], [4.89, 8.644, 11.331], [2.78, 1.459, 6.216], [4.398, 2.362, 8.912], [8.992, 4.563, 5.609], [7.938, 6.336, 11.0], [10.44, 6.802, 5.619], [8.803, 2.517, 12.344], [10.389, 5.257, 6.092], [1.046, 10.153, 11.306], [3.793, 6.082, 8.228], [10.165, 9.445, 11.73], [9.175, 3.63, 9.738], [5.678, 1.678, 11.684], [3.939, 5.173, 5.116], [8.042, 10.459, 7.606], [7.034, 8.044, 7.483], [0.086, 0.824, 7.542], [4.993, 6.322, 7.185], [9.786, 8.22, 5.977], [7.77, 4.099, 6.599], [8.252, 9.024, 9.781], [9.235, 4.966, 8.818], [4.877, 0.844, 9.183], [6.305, 4.276, 5.941], [5.329, 0.082, 6.222], [9.313, 3.649, 11.363], [7.97, 1.132, 6.494], [10.423, 5.112, 7.726], [2.392, 9.445, 11.89], [2.662, 1.702, 17.527], [7.747, 5.662, 16.73], [6.217, 7.194, 22.542], [10.227, 7.197, 18.908], [5.3, 1.905, 17.005], [10.278, 3.726, 18.962], [5.137, 0.162, 18.981], [5.028, 7.278, 18.942], [8.98, 1.942, 20.78], [2.26, 8.939, 22.168], [4.846, 0.19, 21.069], [1.398, 8.762, 14.561], [10.094, 3.692, 21.069], [6.415, 5.485, 18.405], [6.258, 5.437, 20.586], [7.396, 2.981, 15.416], [7.628, 0.2, 18.118], [4.608, 0.229, 15.138], [8.659, 7.188, 22.595], [3.407, 0.19, 22.593], [3.731, 5.44, 20.781], [7.593, 8.474, 16.284], [0.966, 7.192, 22.54], [5.046, 3.593, 18.966], [6.217, 3.69, 22.544], [1.01, 8.938, 20.584], [3.408, 3.69, 22.596], [2.259, 5.44, 22.168], [8.659, 0.189, 22.593], [7.512, 8.939, 22.17], [5.911, 7.702, 14.064], [2.26, 1.938, 22.169], [2.673, 9.216, 17.483], [1.008, 5.44, 20.582], [2.177, 6.935, 18.324], [1.035, 8.835, 18.441], [7.504, 7.239, 18.754], [3.73, 1.941, 20.78], [8.982, 8.939, 20.78], [8.979, 5.441, 20.778], [6.09, 9.341, 15.157], [4.258, 3.456, 15.207], [9.339, 4.412, 14.52], [9.546, 7.199, 14.611], [8.658, 3.691, 22.596], [6.258, 1.932, 20.587], [3.787, 7.382, 17.234], [1.007, 1.931, 20.584], [6.476, 1.808, 18.582], [10.727, 0.191, 18.857], [7.51, 1.938, 22.171], [6.503, 8.94, 18.477], [8.705, 3.777, 16.597], [0.871, 5.437, 18.503], [0.859, 2.055, 18.279], [4.694, 6.094, 13.899], [4.845, 3.691, 21.073], [5.595, 1.965, 14.961], [3.408, 7.19, 22.594], [6.258, 8.938, 20.586], [10.279, 8.819, 16.795], [10.096, 0.191, 21.067], [7.511, 5.44, 22.171], [3.73, 8.94, 20.779], [0.967, 3.692, 22.538], [4.846, 7.192, 21.07], [6.218, 0.191, 22.542], [0.967, 0.19, 22.54], [1.362, 5.463, 14.177], [3.898, 3.501, 17.187], [4.821, 5.437, 17.202], [10.096, 7.191, 21.067], [10.387, 8.835, 14.997], [3.595, 6.865, 15.356], [4.51, 0.655, 12.264], [9.717, 10.342, 14.598], [5.166, 8.926, 16.928], [10.453, 5.649, 14.877], [3.919, 0.206, 17.158], [9.876, 2.059, 16.865], [7.605, 3.801, 13.485], [6.45, 2.06, 13.056], [7.52, 3.565, 18.237], [8.784, 0.274, 16.451], [7.463, 6.659, 14.949], [7.246, 0.463, 15.09], [8.355, 0.89, 13.402], [6.416, 5.212, 14.056], [10.386, 5.452, 16.668], [2.091, 4.084, 17.796], [8.872, 7.28, 17.361]]}, "run_times": ["melt and quench of 2 cells with the learned potential PET-MAD, 64 runs (163 atoms): 3,228 to 6,364 s each on 4 vCPUs (AMD EPYC, Intel Xeon).", "r²SCAN relaxation, 128 runs (163 atoms): 107 to 753 s each on 16 vCPUs (AMD EPYC, Intel Xeon).", "HSE06 single point, 4 runs (163 atoms): 547 to 902 s each on 16 vCPUs (AMD EPYC, Intel Xeon)."]}